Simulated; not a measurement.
{"formula": "InAl3As4", "space_group": "P-43m", "property": "band gap's change with temperature", "method": {"name": "the non-adiabatic theory of Allen, Heine and Cardona, with r²SCAN's electrons and harmonic phonons from displaced atoms in a supercell, and a learned potential's thermal expansion", "program": "VASP 6.6.1, with our DFT code for the Born charges, the electronic permittivity and the expansion's effect on the gap; UPET 0.3.1 for the learned potentials; phonopy 4.13.0 to test the phonons; and our own scripts for the force constants, the longest polar waves, Fröhlich's estimate and the expansion", "known_error": "In our tests on tetrahedral group IV, III–V and II–VI semiconductors, 12 slopes near 300 K were typically 12% off measurement, mostly too gentle, and 15 zero-point shifts 40% off (most against the values in Miglio et al., arXiv:2011.12765), mostly too large in size, but other crystals may err far more: in LiH the method missed nearly all of the gap's measured fall from 0 to 300 K."}, "notes": ["Each shift, and each change of the cell, is from the static crystal, whose atoms are at rest. A band edge's shift is positive upward in energy. The edges' wave vectors are the ground state's, and a real or warm crystal may order its valleys otherwise. Excitons, spin–orbit coupling and the phonons' anharmonicity are left out.", "The thermal expansion is by the quasi-harmonic approximation to first order, in the learned potential PET-OMAD, on a structure that the potential relaxed and DFT didn't. Its strains are put on the cell that is given, and DFT gives their effect on the gap.", "Such potentials' expansions are typically 10 to 20% off measurement, and sometimes far more.", "The phonons were calculated in one supercell, of 64 atoms and with one wave vector for its electrons, and interpolated to a mesh of 18×18×18, with a correction for longer polar waves.", "The interpolation has the atoms' dipoles but not their quadrupoles, which overstates the piezoelectric coupling to sound, and can steepen the gap's fall by a few hundredths of a meV/K.", "Fröhlich's binding, αħω, is what the field of the polar phonons alone would give a carrier at its band edge, and is only for comparison. Its mass is the square of the mean of √m over directions and over the edge's bands, a polar phonon's energy from the edge.", "The gap at 300 K is the ground state's gap plus the shift, so it has that gap's error.", "The remaining notes are on the crystal's structure and ground state.", "The gap in r²SCAN is typically 20 to 30% too narrow, by our tests."], "structure": {"cell": {"a": 5.78}, "sites": [["In", "1a", 0, 0, 0], ["Al", "3c", 0, 0.5, 0.5], ["As", "4e", 0.2606, 0.2606, 0.2606]], "relaxed_in": "r²SCAN", "starting_structure": "an ordered model of a disordered alloy, made by putting other elements into a structure from the Materials Project or the Crystallography Open Database and relaxing it with the learned potential PET-OMat"}, "values": {"slope_at_300_K_meV_per_K": -0.46, "zero_point_shift_meV": -90, "shift_at_300_K_meV": -181, "change_from_0_to_300_K_meV": -91, "band_gap_at_300_K_in_r²SCAN_eV": 1.7, "by_vibrations_at_a_fixed_lattice": {"slope_at_300_K_meV_per_K": -0.4, "zero_point_shift_meV": -67, "shift_at_300_K_meV": -152}, "by_thermal_expansion": {"slope_at_300_K_meV_per_K": -0.07, "zero_point_shift_meV": -24, "shift_at_300_K_meV": -30}, "valence_edge_at_a_fixed_lattice": {"at": "Γ", "slope_at_300_K_meV_per_K": 0.19, "zero_point_shift_meV": 35, "shift_at_300_K_meV": 76}, "conduction_edge_at_a_fixed_lattice": {"at": "Γ", "slope_at_300_K_meV_per_K": -0.2, "zero_point_shift_meV": -31, "shift_at_300_K_meV": -76}, "frohlich_coupling": {"hole": 0.34, "electron": 0.32}, "frohlich_binding_meV": {"hole": 14, "electron": 13}, "frohlich_mass_m_e": {"hole": 0.68, "electron": 0.61}, "mean_electronic_permittivity": 9.0, "mean_static_permittivity": 11.2, "mean_polar_phonon_meV": 40, "mean_phonon_meV": 27, "rms_displacement_along_one_axis_pm": {"Al": {"0 K": 5.2, "300 K": 9.2}, "As": {"0 K": 4.1, "300 K": 8.7}, "In": {"0 K": 4.0, "300 K": 9.7}}, "volume_change_in_a_learned_potential_percent": {"0 K": 0.42, "300 K": 0.53}}, "ground_state": {"method": "r²SCAN", "program": "our DFT code", "energy_above_hull_meV_per_atom": 11, "band_gap_eV": 1.88, "magnetic_order": "none"}, "notes_on_the_results": {"notes": ["A second learned potential, PET-MAD, gives its own expansion, likewise of a structure that it relaxed, which moves the gap by −24 meV at 0 K and −36 meV at 300 K, with a slope of −0.091 meV/K.", "Halving that mesh moves the shifts at 0 and 300 K by 3 and 0 meV, and the slope by 0.02 meV/K.", "In VASP's runs for the vibrations, the gap between the wave vectors of the ground state's edges is 1.88 eV before any shift."]}, "run_times": {"this_property": ["Our DFT code, r²SCAN single point, 8 runs (8 atoms): from 6 s to 9 s (both of those: 256 k-points) on 4 vCPUs, summing to 64 s.", "Our DFT code, r²SCAN DFPT permittivity and Born charges with their ground state (8 atoms, 5×5×5 k-mesh, 5×5×5 k-mesh for the density and further k-points of its own for the field's response): 25 s on 4 vCPUs (AMD EPYC).", "The learned potential PET-OMAD, relaxation, and quasi-harmonic phonons in supercells (8-atom unit cell): 38 s on 4 vCPUs (Intel Xeon).", "Our DFT code, r²SCAN single point with band energies, 10 runs (8 atoms, 54 k-points): from 6 s (bands at 2 k-points) to 12 s (bands at 26 k-points) on 4 vCPUs, summing to 81 s.", "The learned potential PET-MAD, relaxation, and quasi-harmonic phonons in supercells (8-atom unit cell): 79 s on 4 vCPUs (AMD EPYC)."]}}